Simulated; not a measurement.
{"formula": "Bi4Ge3O12", "space_group": "I-43d", "property": "relaxed structure and ground state", "method": {"name": "PBEsol", "program": "VASP 6.6.1", "in_general": "The crystal is relaxed with density functional theory in VASP, a plane-wave PAW code, using PBEsol, a GGA functional, with spin. DFT starts from a learned potential's guess (PET-MAD or PET-OMat) where that lies near the starting structure, and from the starting structure too where the guess goes far. A few collinear magnetic orders are tried wherever a moment survives, and the relaxation keeps the starting symmetry unless such an order lowers it. All this is at 0 K, for perfectly ordered crystals, without zero-point energy, spin–orbit coupling, a Hubbard U or long-range dispersion forces. VASP gives the energies, forces and stresses, and our own optimiser moves the atoms and the cell, with the stress corrected for the finite cutoff.", "caveats": ["Spin–orbit coupling, which is left out, may narrow this gap. In our tests on 266 insulators with bismuth, pooled over methods from PBE and r²SCAN to hybrids and G₀W₀, it took 0.45 eV off the gap in the median, and up to 1.7."]}, "values": {"volume_Å3_per_atom": 15.22, "density_g_per_cm3": 7.15, "formation_energy_eV_per_atom": -1.533, "band_gap_eV": 3.57, "least_direct_gap_eV": 3.61, "magnetic_order": "none"}, "structure": {"cell": {"a": 10.498}, "sites": [["Bi", "16c", 0.0852, 0.0852, 0.0852], ["Ge", "12a", 0.375, 0, 0.25], ["O", "48e", 0.0402, 0.1252, 0.677]], "relaxed_in": "PBEsol", "starting_structure": "a measured one from the Crystallography Open Database", "before_relaxation": {"space_group": "I-43d", "cell": {"a": 10.524}, "sites": [["Bi", "16c", 0.0875, 0.0875, 0.0875], ["Ge", "12a", 0.375, 0, 0.25], ["O", "48e", 0.0377, 0.1233, 0.6805]]}}, "measured": ["Measured at an unlisted temperature: a = 10.524 Å (Kristallografiya 35, 361, 1990; COD 1536787). The relaxed volume is 0.7% smaller. In the measured cell, the relaxed fractional coordinates put every atom within 0.05 Å of its measured place."], "notes_on_the_results": {"notes": ["Relaxed Bi₄Ge₃O₁₂: space group I-43d, 38 atoms in the primitive cell, 15.22 Å³ per atom, 7.15 g/cm³", "Neighbours: Bi has 6 O (3 at 2.20 and 3 at 2.57 Å). Ge has 4 O at 1.76 Å [GeO₄ tetrahedron, angles 105 to 119°]. O has 1 Ge at 1.76 Å and 2 Bi at 2.20 and 2.57 Å. The shortest Bi–Ge distance is 3.61 Å and Bi–Bi 3.90 Å.", "Formation energy: −1.533 eV per atom, from rhombohedral Bi (space group R-3m), Ge (space group Fd-3m) and O₂ molecules.", "Magnetism: no moments survive from a start with parallel spins.", "Band gap (PBEsol): 3.57 eV, indirect, from H to a point near k = (0.73, 0.07, 0). At their nearest, the two edges' k-points lie 0.16 Å⁻¹ apart. The least direct gap is 3.61 eV, at a point near k = (0.8, 0, 0). Spin–orbit coupling, which is left out, may narrow this gap. In our tests on 266 insulators with bismuth, pooled over methods from PBE and r²SCAN to hybrids and G₀W₀, it took 0.45 eV off the gap in the median, and up to 1.7. Here k is in the reciprocal axes of the conventional cell."]}, "run_times": {"this_calculation": ["The learned potential PET-MAD, first guess at the structure, which DFT may not use (38 atoms): 11 s on 4 vCPUs (AMD EPYC).", "VASP, PBEsol single point, 2 runs (38 atoms): 2.9 min (2×2×2 k-mesh, spin-polarised, light settings) and 3.5 min (32 k-points) on 32 vCPUs.", "The learned potential PET-OMat, finite-difference Hessian to precondition DFT's relaxation (38 atoms): 11 s on 4 vCPUs (AMD EPYC).", "VASP, PBEsol relaxation (38 atoms, 2×2×2 k-mesh, 3 steps): 4.8 min on 32 vCPUs (AMD EPYC).", "VASP, PBEsol single point with band energies (38 atoms, 3×3×3 k-mesh, bands at 34 k-points): 9.7 min on 32 vCPUs (Intel Xeon).", "Together these used 11 vCPU-hours."]}}